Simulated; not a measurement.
{"formula": "Li3PS4", "space_group": "Pmn2_1", "property": "Bader charges", "method": {"name": "r²SCAN, with Bader's analysis of the density", "program": "our DFT code", "known_error": "In our tests on over 100 crystals, our DFT code's and VASP's mean charges of an element differed by 0.01 e in the median, and by about 0.3 e at most, in perchlorates, where our DFT code's match a calculation with all the electrons."}, "notes": ["A Bader charge is not an oxidation state: in a salt it's usually smaller, and in an alloy it also counts how the atoms share the space.", "Our own script averages the atoms' charges, and gives any maximum of the density on a bond between two like atoms of a non-metal or metalloid to those atoms.", "The remaining notes are on the crystal's structure and ground state.", "The gap in r²SCAN is typically 20 to 30% too narrow, by our tests."], "structure": {"cell": {"a": 7.732, "b": 6.578, "c": 6.188}, "sites": [["Li", "2a", 0, 0.1467, 0], ["Li", "4b", 0.2435, 0.3162, 0.4904], ["P", "2a", 0, 0.8181, 0.4898], ["S", "2a", 0, 0.1117, 0.6001], ["S", "2a", 0, 0.8096, 0.1583], ["S", "4b", 0.2177, 0.6727, 0.5993]], "relaxed_in": "r²SCAN", "starting_structure": "a calculated one from the Materials Cloud three-dimensional crystals database, as copied in the data set Massive Atomic Diversity"}, "values": {"mean_charges_e": {"Li": 0.89, "P": 1.63, "S": -1.07}, "mean_basin_volumes_Å3": {"Li": 3.7, "P": 10.3, "S": 34.0}}, "ground_state": {"method": "r²SCAN", "program": "our DFT code", "energy_above_hull_meV_per_atom": 0, "magnetic_order": "none"}, "run_times": {"this_property": ["Our DFT code, r²SCAN single point with Bader charges (16 atoms, 120 k-points): 25 s on 4 vCPUs (AMD EPYC)."]}}